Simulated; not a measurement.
{"material": "amorphous La₄₀Ta₃₅Al₂₅ oxide", "nominal_atomic_percent": {"Al": 8.77, "La": 14.04, "O": 64.91, "Ta": 12.28}, "how_its_cells_were_made": "The learned potential PET-MAD-S 1.6 cooled 6 melts of about 103 atoms (starting temperature 4200 to 4500 K) at 92 to 98 K/ps, with its pressure corrected to DFT's, to 45% of their starting temperature, and then to 300 K in a few ps. VASP, in r²SCAN+rVV10 without spin, then relaxed each glass's atoms and volume at 0 K. Springs kept the hot anions from pairing. So fast a quench leaves more disorder than a real glass has, and the composition may really crystallise or unmix.", "cell": "Number 4 of 6. One cell's values scatter about the glass's.", "atoms_in_the_cell": {"Al": 9, "La": 15, "O": 66, "Ta": 12}, "structure": {"method": "A learned potential's quench, last relaxed in r²SCAN+rVV10 by our DFT code.", "cubic_cell_side_angstrom": 11.23, "positions_angstrom": {"Al": [[5.45, 5.13, 5.85], [10.16, 5.08, 1.31], [7.38, 6.17, 1.31], [6.8, 8.91, 3.51], [9.97, 10.01, 8.3], [3.76, 9.3, 5.04], [10.02, 7.09, 3.79], [8.1, 10.58, 1.82], [5.25, 6.69, 3.03]], "La": [[8.6, 5.42, 9.08], [3.08, 3.52, 7.11], [2.29, 6.03, 3.87], [0.97, 0.25, 6.02], [6.71, 9.25, 9.92], [1.25, 5.5, 10.28], [10.65, 0.75, 0.33], [7.11, 2.89, 1.23], [3.29, 8.2, 0.44], [3.25, 1.32, 10.97], [0.39, 7.59, 6.59], [9.57, 2.07, 3.71], [5.79, 1.62, 4.64], [8.27, 1.4, 7.59], [9.95, 8.19, 0.26]], "O": [[1.32, 9.8, 7.56], [10.58, 0.69, 7.84], [7.05, 1.73, 10.07], [1.42, 3.82, 8.8], [2.93, 7.77, 5.72], [0.63, 3.23, 3.91], [7.05, 3.48, 7.93], [10.56, 3.18, 1.43], [4.41, 5.66, 7.3], [3.06, 4.04, 2.65], [9.79, 2.98, 9.18], [4.69, 8.05, 9.14], [6.03, 0.75, 6.88], [8.35, 9.97, 0.24], [10.52, 5.38, 7.26], [10.21, 5.66, 10.81], [7.84, 7.56, 8.11], [5.14, 9.56, 0.82], [2.76, 10.22, 2.0], [10.81, 11.05, 4.03], [7.33, 2.65, 3.48], [1.71, 5.07, 5.97], [6.9, 7.29, 2.71], [8.72, 0.97, 1.74], [8.53, 0.37, 5.17], [4.88, 10.99, 9.43], [9.8, 6.73, 2.12], [11.12, 10.02, 1.51], [8.68, 9.34, 2.98], [0.75, 5.19, 1.65], [10.99, 8.55, 4.16], [5.83, 5.23, 1.68], [3.53, 5.85, 10.85], [4.99, 3.45, 5.74], [7.33, 9.23, 5.18], [1.38, 1.46, 1.56], [6.6, 10.55, 2.76], [4.93, 3.24, 0.12], [7.72, 7.17, 11.12], [4.35, 2.34, 8.87], [4.42, 10.91, 4.3], [4.91, 8.56, 3.63], [10.93, 5.76, 4.5], [2.37, 3.59, 0.32], [3.0, 1.09, 6.95], [6.91, 4.54, 10.38], [10.89, 10.24, 9.9], [0.74, 2.65, 6.67], [1.59, 7.93, 2.48], [8.42, 4.75, 1.54], [4.08, 9.73, 6.86], [5.57, 7.82, 6.41], [4.75, 5.83, 4.43], [1.04, 1.45, 9.93], [4.76, 1.14, 1.83], [2.13, 7.44, 8.38], [9.06, 7.54, 5.21], [7.12, 5.68, 6.06], [10.59, 8.24, 8.61], [1.09, 7.85, 10.8], [9.57, 3.18, 5.76], [3.8, 6.52, 2.04], [8.29, 10.46, 8.53], [10.14, 9.71, 6.49], [2.46, 10.16, 10.28], [2.09, 9.97, 4.59]], "Ta": [[9.32, 9.9, 4.8], [6.06, 3.12, 9.45], [1.23, 3.29, 2.05], [3.99, 4.7, 1.01], [4.61, 10.61, 2.36], [1.05, 9.61, 2.96], [0.18, 2.38, 8.58], [7.41, 7.51, 6.33], [3.95, 7.52, 7.52], [1.2, 9.18, 9.35], [4.48, 0.17, 7.69], [11.09, 4.33, 5.82]]}}, "density": {"method": "The volume that VASP's r²SCAN+rVV10 gave after the learned potential's quench.", "known_error": "It was 4% from the measured density (root mean square) in 45 oxide glasses and dense films.", "g_per_cm3": 6.51}, "thermal_conductivity": {"method": "Calculated by the harmonic theory of Allen and Feldman, in r²SCAN+rVV10 without spin, by our plane-wave PAW DFT code. That relaxed the cell's atoms again at its volume, to 0.003 eV/Å, and found its force constants by perturbation theory, at 500 eV and Γ. They were interpolated to 4×4×4 wavevectors, with the long-ranged forces of the Born charges. A mode's diffusivity sums its couplings to the others by the heat flux, and we gave that sum's delta function a Gaussian's standard deviation of 1.1 meV, which is four spacings of the lower half of the modes. The modes have Bose–Einstein statistics, and the structure is frozen at every temperature. Anharmonicity, the long free paths of sound waves, any electrons' heat and a film's interfaces are left out.", "known_error": "It usually reads low, and it failed its check on films. For about 55 bulk oxide glasses at room temperature, it gave a median 0.8 of the measured value, and 0.65 to 1.1 for eight in ten. About a quarter of those were measured as diffusivities, which we multiplied by our own heat capacities. For 19 oxide and nitride films the median was 0.8 too, but that range was 0.5 to 1.6, and it predicted the changes between one laboratory's films no better than assuming none. In–Zn and In–Ga–Zn oxides read 0.45 to 0.75, and no oxide of Hf or Zr could be checked. Other temperatures are nearly unchecked, and the cold values can be much lower still, as Si₃N₄'s was at 100 K.", "cautions": ["Some of these results are doubtful; see the notes after them."], "at_300_k_w_per_m_k": 0.737, "along_x_y_and_z_at_300_k_w_per_m_k": [0.794, 0.711, 0.706], "by_temperature_w_per_m_k": {"100 K": 0.38, "150 K": 0.513, "200 K": 0.613, "250 K": 0.685, "300 K": 0.737, "400 K": 0.803, "500 K": 0.84, "600 K": 0.862}, "notes_on_the_results": {"cautions": ["In this cell, some interpolated modes away from Γ are imaginary, and are left out."]}}, "dielectric_response": {"method": "Perturbation theory in r²SCAN+rVV10 by our DFT code, on a shifted 2×2×2 mesh, with the ions' part from the harmonic modes at Γ. One soft mode can dominate that part in a cell.", "known_error": "These weren't themselves checked against measurements. In 356 oxide cells both constants were a median 2% above those of a method in VASP, whose static constant erred by about 25% against measured oxides. That one was 1.6 to 1.8 times too high for five of nine films with much La or Zr, and only 0.4 to 0.6 of the four highest measured constants, those of Nb₂O₅, SrTa₂O₆, LaLuO₃ and a bismuth borate.", "electronic_dielectric_constant": 3.93, "static_dielectric_constant": 22.8, "mean_born_charges_e": {"Al": 2.95, "La": 4.24, "O": -2.32, "Ta": 5.24}}, "run_times": ["r²SCAN+rVV10 relaxation, perturbation theory with a field and Allen–Feldman sums in our DFT code (102 atoms): 670 s on 16 vCPUs (AMD EPYC)."]}